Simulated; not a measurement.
{"formula": "Y2RhBi", "space_group": "P2_1/m", "property": "orbital make-up of the electronic states", "method": {"name": "r²SCAN+rVV10, with Löwdin's projections of the states", "program": "our DFT code", "known_error": "In our tests on 61 crystals, our DFT code and VASP agreed within 0.05 eV on a centre and 1 point on a share nine times in ten, but another choice of orbitals often changes a share by 10 to 60% of itself, and typically moves a centre by 0.1 eV, or by 0.3 for an early metal's d and 0.7 for a metal's p."}, "notes": ["Our DFT code projects the states on free atoms' orbitals, made orthogonal by Löwdin's method, and our own script averages over energy, so counts and shares are approximate.", "A shell's centre is the mean energy of the middle 80% of its filled states, over all its element's atoms, and its marks are the means around their 10% and 90% points. Its count includes its share of the bonds, so a formally empty shell has one too.", "Energies are from the Fermi level, and states are counted down to −12 eV, or −17 for Y 4d, Bi 6s and Bi 6p. A shell may have gaps between its marks, so its centre is a mean and needn't be a level. Weight in a distant band can pull a mark far out, and the centre too.", "Densities of states are of both spins, and are converged to about 5%, except beside narrow peaks and in dips. Those at the Fermi level are averaged over about 0.1 eV, so beside a steep edge they take in its tail.", "The rest of the states lies in shells that aren't named, such as most elements' outer s, or in no orbital, as between the atoms. Most metals' empty p shells aren't projected on, so their neighbours' counts and shares take in part of that weight.", "The d shell of Y is wide enough to take in part of the neighbours' states, so its weight in the filled states and at the Fermi level can be too high.", "These states are calculated without spin–orbit coupling, which would split Bi 6p."], "structure": {"cell": {"a": 6.194, "b": 4.287, "c": 8.158, "beta": 111.65}, "sites": [["Y", "2e", 0.163, 0.25, 0.3978], ["Y", "2e", 0.7551, 0.25, 0.9537], ["Rh", "2e", 0.1197, 0.25, 0.7917], ["Bi", "2e", 0.6074, 0.25, 0.2921]], "relaxed_in": "r²SCAN+rVV10", "starting_structure": "a calculated one from the Alexandria database"}, "values": {"filled_shells": {"Y 4d": {"electrons_per_atom": 1.9, "centre_eV": -2.14, "lower_mark_eV": -5.5, "upper_mark_eV": -0.7}, "Rh 4d": {"electrons_per_atom": 8.5, "centre_eV": -2.24, "lower_mark_eV": -3.3, "upper_mark_eV": -1.2}, "Bi 6s": {"electrons_per_atom": 1.6, "centre_eV": -11.33, "lower_mark_eV": -11.6, "upper_mark_eV": -8.9}, "Bi 6p": {"electrons_per_atom": 3.8, "centre_eV": -2.88, "lower_mark_eV": -4.4, "upper_mark_eV": -0.7}}, "states_at_the_fermi_level_per_eV_per_atom": 0.2, "mean_states_per_eV_per_atom_in_ranges_from_the_fermi_level": {"−1.5 to 0 eV": 0.7, "−0.3 to 0 eV": 0.17, "0 to 0.3 eV": 0.26, "0 to 1.5 eV": 0.65}, "shares_at_the_fermi_level_percent": {"Y 4d": 38, "Bi 6p": 31, "Rh 4d": 18, "Bi 6s": 1, "the rest": 13}, "states_at_the_fermi_level_per_eV_per_atom_of_its_element": {"Y 4d": 0.15, "Rh 4d": 0.14, "Bi 6s": 0.006, "Bi 6p": 0.24}}, "ground_state": {"method": "r²SCAN+rVV10", "program": "our DFT code", "energy_above_hull_meV_per_atom": 86, "magnetic_order": "none"}, "notes_on_the_results": {"notes": ["Within 1.5 eV of the Fermi level the density of states, per eV and atom and averaged over about 0.1 eV, is highest (1.17) at −1.10 eV. It stays above half of that from −2.68 to −0.43 eV, which reaches beyond those 1.5 eV. Within 1.5 eV of the Fermi level it is lowest (0.16) at −0.15 eV."]}, "run_times": {"this_property": ["Our DFT code, r²SCAN+rVV10 single point with density of states (8 atoms, 240 k-points, 1,620-point k-mesh for the density of states): 33 s on 16 vCPUs (AMD EPYC)."]}}